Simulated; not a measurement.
{"material": "monolayer WSe₂ on 1T-TaSe₂", "family": "contacts to monolayer semiconductors", "design": {"channel": "WSe2", "contact": "1T-TaSe2", "face": null}, "system": "monolayer WSe₂ on 1T-TaSe₂", "channel": "WSe₂", "contact": "1T-TaSe₂", "contact_structure": "1T", "contact_face": "(0001)", "method": "One unstrained sheet on a slab of the contact, relaxed in r²SCAN+rVV10 by our DFT code, with 0.1 eV of Gaussian smearing, from a structure that the learned potential PET-MAD had chosen and relaxed. The Fermi level and the electrostatic potential are from r²SCAN+rVV10 single points in our DFT code. The work of separation is from r²SCAN+rVV10 single points on the whole and its two parts, in our DFT code. The free sheet's HSE06 band edges, from our DFT code, with corrections for spin–orbit coupling and the k-mesh from r²SCAN+rVV10 in VASP 6.6.1 (our patched build), are placed by the electrostatic potential at the sheet's innermost atoms. The values are the cells' weighted mean. The contact's top face has distorted and its underside hasn't, so the change in the vacuum level is counted from that top face, with the sheet removed and the contact's atoms left in place. That face's work function is from a single point on each bare slab, in r²SCAN+rVV10 in our DFT code, and wasn't checked against experiment.", "check_against_measurements": {"summary": "Against published spectra of 18 monolayers on clean conductors (such as those of Bruix et al.), hole barriers were 0.20 eV off (root mean square, and 0.64 at worst), and the change from one channel to another 0.13 eV off, while three monolayer transistors' electron barriers (Xing et al. and Liu et al.) were 0.16 to 0.63 eV under the calculated ones. The change from one contact to another is much less sure: in those spectra it was 0.23 eV off, no better than predicting no change (0.20), and in devices, mostly of thicker flakes that were calculated as one sheet, it was 0.34 eV off against 0.42, a gain that rests on one laboratory's series, with only 5 of 14 large calculated changes measured at half their size or more. One more measured contact gave no result, as its relaxation didn't settle. A later comparison, with one spectrum each of MoSSe, WSSe, PtTe₂, phosphorene, arsenene and PbI₂ (such as that of Sakano et al.), was worse: their hole barriers were 0.38 eV off (0.73 for phosphorene), and a change of channel 0.41 eV, against 0.73 for predicting none. Beyond those, only the dichalcogenides of Mo and W, PtSe₂, InSe and GaSe were compared. The other properties, the metallic compounds and most of the other contacts weren't.", "properties": {"electron barrier": {"bar": "missed, with an error of 0.23 eV in a change of contact in spectra, against 0.20 for predicting no change, though it met the bar in devices and, over all the spectra, for a change of channel", "least_change_taken_as_resolved": "0.45 eV"}, "hole barrier": {"bar": "missed, with an error of 0.23 eV in a change of contact in spectra, against 0.20 for predicting no change, though it met the bar in devices and, over all the spectra, for a change of channel", "least_change_taken_as_resolved": "0.45 eV"}}, "failed": {"a barrier's change between two contacts, against spectra": "an error in a change of 0.23 eV, against a bar of 0.40 and 0.20 for predicting no change, though it beat that against devices"}}, "limits": "This is an ideal, clean and static contact to an undoped sheet, unlike a metal that is evaporated straight onto one. The free sheet's edges are moved rigidly, which leaves out the contact's screening of the gap and the mixing of their states. Barriers read from transistors can be far lower. Only pure Fe, Co and Ni have spin, and no charge density wave is looked for, though a contact's free top layer can relax into one. The sheet can shift one thin slab's work function by up to about 0.3 eV.", "definitions": "The electron barrier is the sheet's conduction edge less the Fermi level, and the hole barrier the Fermi level less its valence edge. The spacing is between the two facing planes of atoms. The work of separation parts the two without letting either relax.", "free_sheet": {"structure": "2H", "lattice_A": [3.299, 3.299], "ionisation_energy_eV": 5.229, "electron_affinity_eV": 3.48}, "values": {"electron_barrier_eV": 1.468, "hole_barrier_eV": 0.281, "work_function_of_slab_underside_eV": 4.836, "work_function_of_bare_top_face_eV": 5.12, "vacuum_level_change_on_adding_sheet_eV": -0.16, "rigid_work_of_separation_J_per_m2": 0.301, "spacing_between_outer_planes_A": 3.426}, "cells": [{"contact_thickness": "2 layers", "contact_strains": [-0.0151, -0.0151], "area_A2": 122.51, "weight": 0.674, "values": {"electron_barrier_eV": 1.468, "hole_barrier_eV": 0.281, "work_function_of_slab_underside_eV": 4.822, "work_function_of_bare_top_face_eV": 5.125, "vacuum_level_change_on_adding_sheet_eV": -0.163, "rigid_work_of_separation_J_per_m2": 0.306, "spacing_between_outer_planes_A": 3.42}, "largest_force_eV_per_A": 0.022, "structure_from_learned_potential": {"cell_A": [[-3.299, 11.427, 0.0], [-8.247, -8.57, 0.0], [0.0, 0.0, 30.651]], "symbols": ["W", "Se", "Se", "W", "Se", "Se", "W", "Se", "Se", "W", "Se", "Se", "W", "Se", "Se", "W", "Se", "Se", "W", "Se", "Se", "W", "Se", "Se", "W", "Se", "Se", "W", "Se", "Se", "W", "Se", "Se", "W", "Se", "Se", "W", "Se", "Se", "Se", "Se", "Se", "Se", "Se", "Se", "Se", "Se", "Se", "Se", "Se", "Se", "Ta", "Ta", "Ta", "Ta", "Ta", "Ta", "Ta", "Ta", "Ta", "Ta", "Ta", "Ta", "Se", "Se", "Se", "Se", "Se", "Se", "Se", "Se", "Se", "Se", "Se", "Se", "Se", "Se", "Se", "Se", "Se", "Se", "Se", "Se", "Se", "Se", "Se", "Se", "Ta", "Ta", "Ta", "Ta", "Ta", "Ta", "Ta", "Ta", "Ta", "Ta", "Ta", "Ta", "Se", "Se", "Se", "Se", "Se", "Se", "Se", "Se", "Se", "Se", "Se", "Se"], "positions_A": [[-14.663, -5.025, 21.977], [-14.665, -3.123, 23.647], [-14.665, -3.118, 20.317], [-16.313, -2.165, 21.984], [-16.315, -0.261, 23.649], [-16.312, -0.257, 20.319], [-17.964, 0.691, 21.983], [-17.962, 2.596, 23.646], [-17.961, 2.594, 20.316], [-13.018, -2.169, 21.984], [-13.018, -0.265, 23.65], [-13.019, -0.261, 20.326], [-14.667, 0.694, 21.987], [-14.665, 2.598, 23.65], [-14.658, 2.6, 20.32], [-16.313, 3.549, 21.981], [-16.313, 5.452, 23.644], [-16.306, 5.452, 20.313], [-11.367, 0.686, 21.988], [-11.362, 2.592, 23.65], [-11.361, 2.589, 20.326], [-13.012, 3.547, 21.988], [-13.012, 5.452, 23.65], [-13.0, 5.452, 20.326], [-14.662, 6.404, 21.982], [-14.666, 8.305, 23.649], [-14.665, 8.307, 20.321], [-8.068, 0.685, 21.98], [-8.062, 2.59, 23.645], [-8.065, 2.586, 20.315], [-9.712, 3.543, 21.984], [-9.71, 5.448, 23.651], [-9.708, 5.448, 20.32], [-11.358, 6.404, 21.988], [-11.363, 8.309, 23.651], [-11.362, 8.305, 20.32], [-13.015, 9.256, 21.985], [-13.014, 11.161, 23.649], [-13.02, 11.156, 20.319], [-0.013, 0.018, 16.672], [-1.687, 5.705, 16.98], [-2.513, 2.44, 16.942], [-3.304, -0.983, 16.698], [-4.177, -4.322, 16.798], [-4.096, 8.092, 16.803], [-4.877, 4.788, 16.983], [-5.727, 1.423, 16.755], [-6.687, -1.918, 16.939], [-7.5, -5.18, 16.921], [-8.265, 3.908, 16.831], [-8.991, 0.504, 16.772], [-2.047, 0.743, 15.17], [-3.49, 6.085, 15.173], [-4.303, 3.051, 15.168], [-5.375, -0.713, 15.182], [-6.291, -3.75, 15.162], [-2.727, -3.113, 15.184], [-6.622, 5.169, 15.213], [-7.529, 2.165, 15.197], [-8.645, -1.64, 15.196], [-1.199, 3.892, 15.188], [-6.928, -6.883, 15.176], [-2.606, 9.356, 15.159], [-1.382, -1.416, 13.682], [-2.995, 4.3, 13.383], [-3.93, 0.951, 13.575], [-4.67, -2.455, 13.538], [-5.445, -5.665, 13.582], [-5.432, 6.621, 13.446], [-6.24, 3.362, 13.417], [-7.192, 0.014, 13.638], [-8.04, -3.354, 13.394], [-0.565, 1.942, 13.497], [-9.59, 2.439, 13.634], [-2.184, 7.581, 13.439], [0.0, 0.0, 10.316], [-1.649, 5.714, 10.316], [-2.474, 2.381, 10.316], [-3.299, -0.952, 10.316], [-4.124, -4.285, 10.316], [-4.124, 8.094, 10.316], [-4.948, 4.761, 10.316], [-5.773, 1.428, 10.316], [-6.598, -1.904, 10.316], [-7.422, -5.238, 10.316], [-8.247, 3.809, 10.316], [-9.072, 0.476, 10.316], [-1.924, 0.476, 8.66], [-3.574, 6.19, 8.66], [-4.398, 2.857, 8.66], [-5.223, -0.476, 8.66], [-6.048, -3.809, 8.66], [-2.749, -2.857, 8.66], [-6.872, 5.238, 8.66], [-7.697, 1.904, 8.66], [-8.522, -1.428, 8.66], [-1.1, 3.809, 8.66], [-6.872, -7.142, 8.66], [-2.749, 9.523, 8.66], [-1.374, -1.428, 7.0], [-3.024, 4.285, 7.0], [-3.849, 0.952, 7.0], [-4.673, -2.381, 7.0], [-5.498, -5.714, 7.0], [-5.498, 6.666, 7.0], [-6.323, 3.333, 7.0], [-7.147, 0.0, 7.0], [-7.972, -3.333, 7.0], [-0.55, 1.904, 7.0], [-9.621, 2.381, 7.0], [-2.199, 7.618, 7.0]]}, "structure_after_dft": {"cell_A": [[-3.299, 11.427, 0.0], [-8.247, -8.57, 0.0], [0.0, 0.0, 30.651]], "symbols": ["W", "Se", "Se", "W", "Se", "Se", "W", "Se", "Se", "W", "Se", "Se", "W", "Se", "Se", "W", "Se", "Se", "W", "Se", "Se", "W", "Se", "Se", "W", "Se", "Se", "W", "Se", "Se", "W", "Se", "Se", "W", "Se", "Se", "W", "Se", "Se", "Se", "Se", "Se", "Se", "Se", "Se", "Se", "Se", "Se", "Se", "Se", "Se", "Ta", "Ta", "Ta", "Ta", "Ta", "Ta", "Ta", "Ta", "Ta", "Ta", "Ta", "Ta", "Se", "Se", "Se", "Se", "Se", "Se", "Se", "Se", "Se", "Se", "Se", "Se", "Se", "Se", "Se", "Se", "Se", "Se", "Se", "Se", "Se", "Se", "Se", "Se", "Ta", "Ta", "Ta", "Ta", "Ta", "Ta", "Ta", "Ta", "Ta", "Ta", "Ta", "Ta", "Se", "Se", "Se", "Se", "Se", "Se", "Se", "Se", "Se", "Se", "Se", "Se"], "positions_A": [[-14.67, -5.005, 21.899], [-14.674, -3.103, 23.57], [-14.676, -3.096, 20.237], [-16.32, -2.144, 21.905], [-16.324, -0.24, 23.572], [-16.322, -0.235, 20.238], [-17.97, 0.713, 21.904], [-17.97, 2.616, 23.568], [-17.968, 2.618, 20.236], [-13.027, -2.149, 21.909], [-13.027, -0.243, 23.575], [-13.032, -0.24, 20.252], [-14.676, 0.716, 21.91], [-14.672, 2.62, 23.575], [-14.665, 2.623, 20.246], [-16.32, 3.571, 21.905], [-16.32, 5.474, 23.568], [-16.314, 5.473, 20.234], [-11.374, 0.705, 21.912], [-11.366, 2.611, 23.576], [-11.37, 2.608, 20.248], [-13.015, 3.567, 21.914], [-13.017, 5.474, 23.576], [-13.005, 5.471, 20.251], [-14.667, 6.423, 21.906], [-14.674, 8.325, 23.574], [-14.676, 8.328, 20.247], [-8.075, 0.704, 21.902], [-8.068, 2.609, 23.567], [-8.072, 2.605, 20.236], [-9.717, 3.562, 21.906], [-9.715, 5.467, 23.573], [-9.715, 5.467, 20.242], [-11.363, 6.424, 21.912], [-11.369, 8.329, 23.574], [-11.371, 8.324, 20.242], [-13.023, 9.275, 21.91], [-13.021, 11.18, 23.573], [-13.03, 11.174, 20.242], [-0.011, 0.002, 16.614], [-1.682, 5.722, 16.997], [-2.513, 2.453, 16.902], [-3.312, -0.992, 16.698], [-4.189, -4.327, 16.74], [-4.081, 8.068, 16.798], [-4.883, 4.797, 16.988], [-5.722, 1.439, 16.726], [-6.675, -1.912, 16.952], [-7.526, -5.173, 16.885], [-8.258, 3.894, 16.798], [-8.978, 0.497, 16.768], [-2.103, 0.69, 15.164], [-3.455, 6.064, 15.161], [-4.316, 3.087, 15.141], [-5.4, -0.687, 15.18], [-6.324, -3.714, 15.136], [-2.7, -3.091, 15.176], [-6.598, 5.156, 15.2], [-7.534, 2.14, 15.159], [-8.624, -1.642, 15.174], [-1.228, 3.948, 15.15], [-6.93, -6.888, 15.16], [-2.576, 9.336, 15.151], [-1.38, -1.412, 13.69], [-3.0, 4.293, 13.325], [-3.948, 0.955, 13.55], [-4.677, -2.44, 13.539], [-5.44, -5.657, 13.596], [-5.421, 6.621, 13.449], [-6.261, 3.355, 13.383], [-7.207, 0.007, 13.607], [-8.033, -3.354, 13.347], [-0.588, 1.946, 13.514], [-9.611, 2.436, 13.613], [-2.183, 7.565, 13.416], [0.0, 0.0, 10.418], [-1.649, 5.714, 10.418], [-2.474, 2.381, 10.418], [-3.299, -0.952, 10.418], [-4.124, -4.285, 10.418], [-4.124, 8.094, 10.418], [-4.948, 4.761, 10.418], [-5.773, 1.428, 10.418], [-6.598, -1.904, 10.418], [-7.422, -5.238, 10.418], [-8.247, 3.809, 10.418], [-9.072, 0.476, 10.418], [-1.924, 0.476, 8.768], [-3.574, 6.19, 8.768], [-4.398, 2.857, 8.768], [-5.223, -0.476, 8.768], [-6.048, -3.809, 8.768], [-2.749, -2.857, 8.768], [-6.872, 5.238, 8.768], [-7.697, 1.904, 8.768], [-8.522, -1.428, 8.768], [-1.1, 3.809, 8.768], [-6.872, -7.142, 8.768], [-2.749, 9.523, 8.768], [-1.374, -1.428, 7.107], [-3.024, 4.285, 7.107], [-3.849, 0.952, 7.107], [-4.673, -2.381, 7.107], [-5.498, -5.714, 7.107], [-5.498, 6.666, 7.107], [-6.323, 3.333, 7.107], [-7.147, 0.0, 7.107], [-7.972, -3.333, 7.107], [-0.55, 1.904, 7.107], [-9.621, 2.381, 7.107], [-2.199, 7.618, 7.107]]}}, {"contact_thickness": "2 layers", "contact_strains": [0.0312, 0.0312], "area_A2": 179.06, "weight": 0.326, "values": {"electron_barrier_eV": 1.469, "hole_barrier_eV": 0.281, "work_function_of_slab_underside_eV": 4.864, "work_function_of_bare_top_face_eV": 5.11, "vacuum_level_change_on_adding_sheet_eV": -0.155, "rigid_work_of_separation_J_per_m2": 0.29, "spacing_between_outer_planes_A": 3.437}, "largest_force_eV_per_A": 0.024, "structure_from_learned_potential": {"cell_A": [[-1.649, -14.284, 0.0], [11.546, -8.57, 0.0], [0.0, 0.0, 30.416]], "symbols": ["W", "Se", "Se", "W", "Se", "Se", "W", "Se", "Se", "W", "Se", "Se", "W", "Se", "Se", "W", "Se", "Se", "W", "Se", "Se", "W", "Se", "Se", "W", "Se", "Se", "W", "Se", "Se", "W", "Se", "Se", "W", "Se", "Se", "W", "Se", "Se", "W", "Se", "Se", "W", "Se", "Se", "W", "Se", "Se", "W", "Se", "Se", "W", "Se", "Se", "W", "Se", "Se", "Se", "Se", "Se", "Se", "Se", "Se", "Se", "Se", "Se", "Se", "Se", "Se", "Se", "Se", "Se", "Se", "Ta", "Ta", "Ta", "Ta", "Ta", "Ta", "Ta", "Ta", "Ta", "Ta", "Ta", "Ta", "Ta", "Ta", "Ta", "Ta", "Se", "Se", "Se", "Se", "Se", "Se", "Se", "Se", "Se", "Se", "Se", "Se", "Se", "Se", "Se", "Se", "Se", "Se", "Se", "Se", "Se", "Se", "Se", "Se", "Se", "Se", "Se", "Se", "Se", "Se", "Se", "Se", "Ta", "Ta", "Ta", "Ta", "Ta", "Ta", "Ta", "Ta", "Ta", "Ta", "Ta", "Ta", "Ta", "Ta", "Ta", "Ta", "Se", "Se", "Se", "Se", "Se", "Se", "Se", "Se", "Se", "Se", "Se", "Se", "Se", "Se", "Se", "Se"], "positions_A": [[8.205, -34.099, 21.742], [8.203, -32.196, 23.408], [8.205, -32.194, 20.074], [6.554, -31.244, 21.741], [6.559, -29.342, 23.409], [6.558, -29.342, 20.075], [4.91, -28.386, 21.748], [4.908, -26.483, 23.414], [4.909, -26.482, 20.082], [13.155, -36.956, 21.754], [13.153, -35.052, 23.416], [13.156, -35.054, 20.084], [11.502, -34.103, 21.749], [11.5, -32.196, 23.412], [11.503, -32.198, 20.09], [9.851, -31.242, 21.745], [9.855, -29.338, 23.408], [9.863, -29.337, 20.081], [8.205, -28.388, 21.742], [8.205, -26.485, 23.41], [8.204, -26.481, 20.082], [6.555, -25.53, 21.748], [6.556, -23.623, 23.41], [6.558, -23.622, 20.086], [4.904, -22.672, 21.745], [4.908, -20.767, 23.407], [4.908, -20.77, 20.074], [14.802, -34.102, 21.749], [14.804, -32.196, 23.413], [14.801, -32.202, 20.082], [13.153, -31.246, 21.749], [13.156, -29.339, 23.411], [13.158, -29.346, 20.083], [11.507, -28.387, 21.746], [11.504, -26.484, 23.412], [11.508, -26.484, 20.079], [9.855, -25.534, 21.746], [9.854, -23.627, 23.41], [9.859, -23.632, 20.084], [8.206, -22.671, 21.746], [8.206, -20.768, 23.407], [8.212, -20.77, 20.074], [6.556, -19.818, 21.74], [6.557, -17.915, 23.407], [6.553, -17.915, 20.077], [4.906, -16.962, 21.747], [4.91, -15.057, 23.414], [4.91, -15.054, 20.092], [14.803, -28.387, 21.743], [14.802, -26.484, 23.41], [14.8, -26.479, 20.08], [13.151, -25.529, 21.746], [13.152, -23.626, 23.414], [13.161, -23.62, 20.086], [11.504, -22.673, 21.747], [11.501, -20.769, 23.41], [11.506, -20.771, 20.079], [7.361, -17.034, 16.517], [4.533, -14.946, 16.534], [1.704, -12.878, 16.508], [-1.263, -10.602, 16.483], [7.79, -13.473, 16.588], [4.935, -11.433, 16.779], [2.13, -9.335, 16.572], [-0.912, -7.125, 16.546], [8.221, -10.06, 16.526], [5.265, -7.95, 16.594], [2.532, -5.612, 16.612], [-0.299, -3.627, 16.572], [8.659, -6.461, 16.386], [5.772, -4.363, 16.495], [2.86, -2.129, 16.8], [0.109, 0.038, 16.509], [8.52, -15.199, 14.907], [5.679, -13.05, 14.948], [3.155, -11.276, 14.939], [0.218, -8.828, 15.006], [9.278, -11.968, 15.039], [5.96, -9.942, 14.956], [3.06, -7.52, 15.021], [0.566, -5.72, 15.022], [9.653, -8.633, 15.045], [6.426, -6.509, 14.96], [3.686, -3.732, 14.984], [1.04, -1.977, 14.978], [8.067, -18.816, 14.899], [5.116, -16.872, 15.005], [2.451, -15.099, 15.007], [-0.224, -12.314, 14.986], [6.516, -15.166, 13.428], [3.68, -13.19, 13.382], [0.931, -10.843, 13.38], [9.496, -17.298, 13.474], [7.108, -11.64, 13.41], [4.06, -9.461, 13.37], [1.256, -7.355, 13.191], [9.989, -13.81, 13.377], [7.461, -8.209, 13.465], [4.498, -5.924, 13.459], [1.67, -3.86, 13.386], [10.436, -10.312, 13.365], [6.077, -18.839, 13.428], [3.319, -16.69, 13.196], [0.433, -14.464, 13.48], [9.087, -20.936, 13.564], [7.422, -17.141, 10.16], [4.536, -14.998, 10.16], [1.649, -12.856, 10.16], [-1.237, -10.713, 10.16], [7.835, -13.57, 10.16], [4.948, -11.427, 10.16], [2.062, -9.285, 10.16], [-0.825, -7.142, 10.16], [8.247, -9.999, 10.16], [5.36, -7.856, 10.16], [2.474, -5.714, 10.16], [-0.412, -3.571, 10.16], [8.659, -6.428, 10.16], [5.773, -4.285, 10.16], [2.886, -2.143, 10.16], [0.0, 0.0, 10.16], [8.659, -15.474, 8.578], [5.773, -13.332, 8.578], [2.886, -11.189, 8.578], [0.0, -9.047, 8.578], [9.072, -11.903, 8.578], [6.185, -9.761, 8.578], [3.299, -7.618, 8.578], [0.412, -5.476, 8.578], [9.484, -8.332, 8.578], [6.598, -6.19, 8.578], [3.711, -4.047, 8.578], [0.825, -1.904, 8.578], [8.247, -19.045, 8.578], [5.36, -16.903, 8.578], [2.474, -14.76, 8.578], [-0.412, -12.618, 8.578], [6.598, -15.236, 7.0], [3.711, -13.094, 7.0], [0.825, -10.951, 7.0], [9.484, -17.379, 7.0], [7.01, -11.665, 7.0], [4.124, -9.523, 7.0], [1.237, -7.38, 7.0], [9.896, -13.808, 7.0], [7.422, -8.094, 7.0], [4.536, -5.952, 7.0], [1.649, -3.809, 7.0], [10.309, -10.237, 7.0], [6.185, -18.807, 7.0], [3.299, -16.665, 7.0], [0.412, -14.522, 7.0], [9.072, -20.95, 7.0]]}, "structure_after_dft": {"cell_A": [[-1.649, -14.284, 0.0], [11.546, -8.57, 0.0], [0.0, 0.0, 30.416]], "symbols": ["W", "Se", "Se", "W", "Se", "Se", "W", "Se", "Se", "W", "Se", "Se", "W", "Se", "Se", "W", "Se", "Se", "W", "Se", "Se", "W", "Se", "Se", "W", "Se", "Se", "W", "Se", "Se", "W", "Se", "Se", "W", "Se", "Se", "W", "Se", "Se", "W", "Se", "Se", "W", "Se", "Se", "W", "Se", "Se", "W", "Se", "Se", "W", "Se", "Se", "W", "Se", "Se", "Se", "Se", "Se", "Se", "Se", "Se", "Se", "Se", "Se", "Se", "Se", "Se", "Se", "Se", "Se", "Se", "Ta", "Ta", "Ta", "Ta", "Ta", "Ta", "Ta", "Ta", "Ta", "Ta", "Ta", "Ta", "Ta", "Ta", "Ta", "Ta", "Se", "Se", "Se", "Se", "Se", "Se", "Se", "Se", "Se", "Se", "Se", "Se", "Se", "Se", "Se", "Se", "Se", "Se", "Se", "Se", "Se", "Se", "Se", "Se", "Se", "Se", "Se", "Se", "Se", "Se", "Se", "Se", "Ta", "Ta", "Ta", "Ta", "Ta", "Ta", "Ta", "Ta", "Ta", "Ta", "Ta", "Ta", "Ta", "Ta", "Ta", "Ta", "Se", "Se", "Se", "Se", "Se", "Se", "Se", "Se", "Se", "Se", "Se", "Se", "Se", "Se", "Se", "Se"], "positions_A": [[8.171, -34.088, 21.642], [8.16, -32.186, 23.314], [8.17, -32.178, 19.98], [6.516, -31.236, 21.641], [6.522, -29.33, 23.305], [6.522, -29.334, 19.972], [4.876, -28.376, 21.642], [4.876, -26.473, 23.308], [4.868, -26.469, 19.975], [13.122, -36.944, 21.649], [13.121, -35.044, 23.319], [13.116, -35.04, 19.982], [11.466, -34.097, 21.657], [11.464, -32.187, 23.323], [11.456, -32.188, 20.018], [9.81, -31.228, 21.659], [9.818, -29.319, 23.314], [9.828, -29.328, 19.982], [8.17, -28.377, 21.639], [8.166, -26.472, 23.304], [8.164, -26.472, 19.971], [6.518, -25.516, 21.639], [6.52, -23.612, 23.304], [6.518, -23.606, 19.979], [4.867, -22.66, 21.641], [4.872, -20.756, 23.303], [4.872, -20.757, 19.968], [14.767, -34.093, 21.649], [14.772, -32.188, 23.315], [14.759, -32.192, 19.984], [13.118, -31.237, 21.657], [13.124, -29.326, 23.313], [13.12, -29.34, 19.982], [11.474, -28.377, 21.647], [11.469, -26.47, 23.307], [11.469, -26.478, 19.974], [9.818, -25.526, 21.639], [9.818, -23.62, 23.305], [9.82, -23.623, 19.978], [8.173, -22.661, 21.64], [8.171, -20.759, 23.304], [8.179, -20.758, 19.97], [6.523, -19.81, 21.636], [6.517, -17.907, 23.305], [6.515, -17.907, 19.974], [4.869, -16.952, 21.642], [4.877, -15.047, 23.309], [4.875, -15.044, 19.987], [14.768, -28.375, 21.638], [14.764, -26.471, 23.304], [14.76, -26.466, 19.974], [13.114, -25.516, 21.64], [13.117, -23.614, 23.309], [13.123, -23.603, 19.982], [11.467, -22.662, 21.642], [11.462, -20.763, 23.313], [11.47, -20.756, 19.975], [7.347, -17.058, 16.521], [4.51, -14.933, 16.479], [1.714, -12.871, 16.449], [-1.265, -10.63, 16.535], [7.747, -13.512, 16.541], [4.86, -11.347, 16.67], [2.087, -9.278, 16.738], [-0.86, -7.189, 16.477], [8.186, -10.068, 16.49], [5.3, -7.906, 16.657], [2.586, -5.729, 16.479], [-0.329, -3.668, 16.503], [8.648, -6.448, 16.359], [5.756, -4.347, 16.53], [2.801, -2.145, 16.775], [0.085, 0.033, 16.478], [8.51, -15.29, 14.893], [5.589, -12.989, 14.902], [2.912, -10.967, 14.952], [0.283, -9.092, 15.006], [9.219, -12.045, 15.005], [5.897, -9.723, 14.908], [3.283, -7.839, 14.946], [0.606, -5.776, 15.014], [9.583, -8.594, 15.056], [6.43, -6.483, 14.916], [3.728, -3.7, 14.967], [1.042, -1.952, 14.928], [8.176, -18.787, 14.878], [5.114, -16.918, 15.005], [2.408, -15.118, 14.957], [-0.235, -12.318, 14.988], [6.501, -15.141, 13.43], [3.598, -13.082, 13.44], [0.89, -10.894, 13.252], [9.537, -17.31, 13.416], [7.035, -11.608, 13.41], [4.112, -9.518, 13.155], [1.316, -7.448, 13.263], [9.979, -13.842, 13.368], [7.453, -8.182, 13.386], [4.47, -5.935, 13.467], [1.668, -3.873, 13.38], [10.387, -10.306, 13.381], [6.114, -18.827, 13.433], [3.363, -16.676, 13.165], [0.408, -14.478, 13.408], [9.078, -20.926, 13.55], [7.422, -17.141, 10.315], [4.536, -14.998, 10.315], [1.649, -12.856, 10.315], [-1.237, -10.713, 10.315], [7.835, -13.57, 10.315], [4.948, -11.427, 10.315], [2.062, -9.285, 10.315], [-0.825, -7.142, 10.315], [8.247, -9.999, 10.315], [5.36, -7.856, 10.315], [2.474, -5.714, 10.315], [-0.412, -3.571, 10.315], [8.659, -6.428, 10.315], [5.773, -4.285, 10.315], [2.886, -2.143, 10.315], [0.0, 0.0, 10.315], [8.659, -15.474, 8.732], [5.773, -13.332, 8.732], [2.886, -11.189, 8.732], [0.0, -9.047, 8.732], [9.072, -11.903, 8.732], [6.185, -9.761, 8.732], [3.299, -7.618, 8.732], [0.412, -5.476, 8.732], [9.484, -8.332, 8.732], [6.598, -6.19, 8.732], [3.711, -4.047, 8.732], [0.825, -1.904, 8.732], [8.247, -19.045, 8.732], [5.36, -16.903, 8.732], [2.474, -14.76, 8.732], [-0.412, -12.618, 8.732], [6.598, -15.236, 7.143], [3.711, -13.094, 7.143], [0.825, -10.951, 7.143], [9.484, -17.379, 7.143], [7.01, -11.665, 7.143], [4.124, -9.523, 7.143], [1.237, -7.38, 7.143], [9.896, -13.808, 7.143], [7.422, -8.094, 7.143], [4.536, -5.952, 7.143], [1.649, -3.809, 7.143], [10.309, -10.237, 7.143], [6.185, -18.807, 7.143], [3.299, -16.665, 7.143], [0.412, -14.522, 7.143], [9.072, -20.95, 7.143]]}}], "notes_on_the_results": {"notes": ["in the first cell, the contact's top layer has distorted, by up to 0.30 Å, as in a charge density wave that fits this cell or by the sheet's pull, while the slab's bottom was held flat, so the barriers include any change that this makes in the contact", "in the second cell, the contact's top layer has distorted, by up to 0.39 Å, as in a charge density wave that fits this cell or by the sheet's pull, while the slab's bottom was held flat, so the barriers include any change that this makes in the contact"]}, "run_times": ["starting structure from the learned potential PET-MAD, 2 runs (111 to 153 atoms): 82 to 131 s each on 16 vCPUs (AMD EPYC).", "r²SCAN+rVV10 relaxation in our DFT code, 2 runs (111 to 153 atoms): 1,502 to 3,880 s each on 60 vCPUs (AMD EPYC).", "r²SCAN+rVV10 single point in our DFT code, 2 runs (111 to 153 atoms): 264 to 621 s each on 60 vCPUs (AMD EPYC).", "r²SCAN+rVV10 single points on the whole and its two parts in our DFT code, 2 runs (111 to 153 atoms): 171 to 381 s each on 60 vCPUs (AMD EPYC).", "single point in r²SCAN+rVV10, in our DFT code (72 atoms): 216 s on 16 vCPUs (Intel Xeon).", "single point in r²SCAN+rVV10, in our DFT code (96 atoms): 196 s on 32 vCPUs (AMD EPYC)."]}